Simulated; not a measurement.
{"formula": "EuSn2I6", "space_group": "R-3m", "property": "Mössbauer parameters", "of": {"nucleus": "119Sn"}, "method": {"name": "r²SCAN+rVV10", "program": "dft", "known_error": "In our tests its isomer shifts missed 27 measured ones by 0.12 mm/s on average, and its splittings were typically a quarter off, and too large for tin(II)."}, "notes": ["The parameters are for atoms at rest. Velocities are for the γ ray of 23.87 keV. The splitting has the sign of eQVzz, for the excited level's tabulated quadrupole moment Q of −132 mb (Stone, IAEA, INDC(NDS)-0833, 2021).", "The hyperfine field rests on the calculated magnetic order, leaves out its orbital and dipolar parts, and isn't given as a value. At Sb in Pd₂MnSb it was 15% too large (Phys. Rev. C 13, OSTI 7362589).", "The isomer shift is against CaSnO₃ or SnO₂, from the density at the nucleus by a straight line that is fitted to the measured shifts of 27 sites. How well it ranks similar crystals hasn't been tested.", "Spin–orbit coupling is left out, which can move the gradients at and beside Eu, Sn and I. In our tests it moved some heavy elements' by next to nothing, and Bi's in Bi₂Se₃ by over half.", "The gradients are those of the magnetic state, whose order, uneven filling of the orbitals or slight distortion can give a site a gradient or an asymmetry that the structure's symmetry forbids.", "The remaining notes are on the crystal's structure and ground state.", "r²SCAN can make the volume of a compound of divalent Eu 5% too small.", "r²SCAN puts europium's filled 4f states too high, so the real gap may be much wider than r²SCAN's.", "The ground state's two gaps alone don't show whether spin–orbit coupling has inverted the bands.", "With spin–orbit coupling a gap in r²SCAN+rVV10 is usually too narrow, unless the bands are inverted, so it needn't be nearer the real one than the gap without.", "r²SCAN+rVV10 can choose the wrong magnetic order, or give one to a crystal that really has none."], "caution": "The crystal's structure or ground state is in some doubt; see the notes after the results.", "values": {"sites": {"Sn": {"isomer_shift_mm_per_s": 4.06, "quadrupole_splitting_mm_per_s": -0.08, "Vzz_1e21_V_per_m2": 0.95, "asymmetry": 0, "Vzz_axis": "along c", "contact_hyperfine_field_T": null}}}, "structure": {"cell": {"a": 4.53, "c": 63.237}, "sites": [["Eu", "3a", 0, 0, 0], ["Sn", "6c", 0, 0, 0.445], ["I", "6c", 0, 0, 0.0827], ["I", "6c", 0, 0, 0.1927], ["I", "6c", 0, 0, 0.3037]], "relaxed_in": "r²SCAN+rVV10", "starting_structure": "a calculated one, made by putting other elements into a structure from the Materials Project or the Crystallography Open Database and relaxing it with the learned potential PET-OMat"}, "ground_state": {"method": "r²SCAN+rVV10", "program": "dft", "energy_above_hull_meV_per_atom": 6, "magnetic_order": "ferromagnetic", "kind_of_order_is_decided_in_this_method": false}, "notes_on_the_results": {"notes": ["At Sn the calculation gives a contact hyperfine field of −0.1 T, counted as positive along the crystal's net spin moment.", "By Löwdin's projections, Sn's valence shell holds 1.98 s and 1.67 p electrons, of which the p orbital along the axis of Vzz holds 0.55 electrons, and the two across it 0.56 each on average. These counts move charge from anions to cations, so they compare only between sites with like neighbours, and to about 0.03 electron. In our tests an imbalance of under 0.2 electron followed the gradient poorly. In a few test crystals an s electron was worth about +3.6 mm/s of shift, and a p electron −0.4.", "The remaining notes are on the crystal's structure and ground state.", "The magnetic order is undecided, since the lowest states are too close to rank with confidence."]}, "run_times": {"this_property": ["r²SCAN+rVV10 single point with electric field gradients (9 atoms, 128 k-points, spin-polarised): 23 s on 16 vCPUs (AMD EPYC).", "r²SCAN+rVV10 single point (9 atoms, 128 k-points, spin-polarised): 51 s on 16 vCPUs (Intel Xeon).", "Together these used 20 vCPU-minutes."]}}